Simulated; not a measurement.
{"formula": "LiInMo3O8", "space_group": "P3m1", "property": "point defect", "of": {"defect": "In on Mo's site"}, "method": {"name": "r²SCAN supercell at one k-point, searched from several starting structures in PBEsol, relaxed in VASP, given its energies by single points in our DFT code, corrected for its size, and set against HSE06's band edges", "program": "VASP 6.6.1 for the supercells' structures, with our DFT code for their energies, our DFT code for the band edges and the permittivity, and pydefect 0.10.1 for the correction", "known_error": "This sort of defect wasn't checked systematically, but donors' levels deeper than 0.1 eV were 0.4 eV from measured ones on average, and anion vacancies' 0.6 eV; formation energies were 0.5 eV off for Schottky and Frenkel pairs, nearly all in halides, and a like calculation of neutral oxygen vacancies was 0.8 eV off. All those tests but the oxygen vacancies' had VASP's energies for the supercells, and not our DFT code's. The cells weren't relaxed again in our DFT code, which would usually change the energies only slightly. A capture's relaxation and emission peak are more sensitive to that."}, "notes": ["Charges from +1 to −1 were calculated, in a supercell of 78 atoms whose images lie 9.9 Å apart. There, at one mean-value k-point, away from Γ, VASP relaxed nine defect structures with PBEsol, and then, with r²SCAN, the best at each charge that the defect held. A relaxation stops, often at its first step in the second functional, once it is predicted to gain under 4 meV more in the first or 8 meV in the second, and that gain is counted. One that runs out of steps may have up to 50 meV left. The size correction (after Kumagai and Oba) uses a static permittivity of 8.5 to 16.1 by axis.", "O₂ is taken as no richer than at 1000 K and 1 bar, and all else is at 0 K.", "The remaining notes are on the crystal's structure and ground state.", "The gap in r²SCAN is typically 20 to 30% too narrow, by our tests."], "caution": "Some of these results are doubtful; see the notes after them.", "values": {"host_band_gap_eV": 2.68, "stable_charges": [1, 0, -1], "further_charges_may_be_stable": true, "transition_levels": [{"charges": "+1/0", "above_valence_band_eV": 1.18, "below_conduction_band_eV": 1.5}, {"charges": "0/-1", "above_valence_band_eV": 2.0, "below_conduction_band_eV": 0.68}], "formation_energy_with_fermi_level_at_valence_band_top_eV": {"+1": 1.22, "0": 2.4, "-1": 4.4}, "formation_energy_with_fermi_level_in_mid_gap_eV": 2.4, "growth_for_these_energies": {"favours_the_defect": "most", "chemical_potentials_from_elements_at_0_K_eV": {"In": -1.42, "Mo": -2.12}, "in_equilibrium_with": ["solid In₂O₃ from the Materials Project", "solid Li₂MoO₄ from the Materials Project", "solid LiInMo₂O₈ from the Materials Project"]}, "opposite_growth": {"chemical_potentials_from_elements_at_0_K_eV": {"In": -0.44, "Mo": -0.16}, "in_equilibrium_with": ["solid MoO₂ from the Materials Project", "solid Li₁₁Mo₁₂O₂₄ from the Materials Project"], "adds_to_formation_energy_eV": 0.98}, "unpaired_electrons": {"+1": 0, "0": 1, "-1": 0}, "capture_of_a_carrier": {"charge_before": -1, "captures": "hole", "zero_phonon_line_eV": 2.0, "relaxation_energy_eV": null, "mean_phonon_energy_meV": null, "huang_rhys_factor": null, "classical_barrier_to_nonradiative_capture_eV": null, "emission_peak_if_radiative_eV": null, "emission_width_at_300_K_eV": null}}, "structure": {"cell": {"a": 5.737, "c": 5.02}, "sites": [["Li", "1a", 0, 0, 0], ["In", "1b", "1/3", "2/3", 0.0331], ["Mo", "3d", 0.813, 0.187, 0.555], ["O", "1a", 0, 0, 0.3604], ["O", "1c", "2/3", "1/3", 0.8352], ["O", "3d", 0.1587, 0.8413, 0.7795], ["O", "3d", 0.5007, 0.4993, 0.3174]], "relaxed_in": "r²SCAN", "starting_structure": "a calculated one from the Materials Project"}, "ground_state": {"method": "r²SCAN", "program": "our DFT code", "energy_above_hull_meV_per_atom": 0, "magnetic_order": "none"}, "notes_on_the_results": {"notes": ["Aligned by the mean electrostatic potential, HSE06's valence-band top lies 0.56 eV below r²SCAN's, and its conduction-band bottom 0.39 eV above r²SCAN's, whose gap is 1.73 eV with the supercell's settings. Unless it is said below, a deep level stays put while those edges move, so its depth changes by that edge's shift.", "The formation energies and levels are from single points in our DFT code with r²SCAN, at the same k-point, on the structures that VASP relaxed: the perfect cell's and the defect's at charges of +1, 0 and −1. The elements' energies are our DFT code's too, as the chemical potentials are. The structures, the spins, the orbitals that decide which states count and the relaxation that follows a capture are VASP's. So are r²SCAN's own gap and band edges above, and the energy by which the perfect crystal traps a carrier, which therefore compares only roughly with the energies here.", "At a charge of −1, it has 6 O at 2.07 to 2.14 Å, where Mo had 6 O at 1.96 to 2.10 Å, and lies 0.3 Å off the site. At a charge of 0, with one unpaired electron and 77% of the atoms' spin on two Mo, it has 6 O at 2.06 to 2.16 Å, where Mo had 6 O at 1.96 to 2.10 Å, and lies 0.3 Å off the site. At a charge of +1, it has 6 O at 2.06 to 2.20 Å, where Mo had 6 O at 1.96 to 2.10 Å, and lies 0.3 Å off the site.", "At a charge of −1 the defect can capture a hole from the valence-band top, which frees 2.00 eV. The energy that the atoms then give to phonons is too sensitive to the small forces that were left on the initial structure, so it isn't given, and nor is what follows from it. Any error in HSE06's gap passes into these energies. The hole is taken from its band's edge, though by this method it first traps itself in this crystal, by 0.43 eV, which would lower the zero-phonon line by as much.", "Not every starting structure settled in the search for a distortion that traps a hole at a charge of −1, so a lower state at a charge of 0 may have been missed.", "These further numbers aren't settled. At a charge of 0 the search for a trapped hole found one that is bound by 1.77 eV, but its level reached the gap's other edge, where this method can't follow it. The distortion that traps the hole costs 0.24 eV, so that its light would peak at 0.67 eV.", "No charge more negative than −1 was calculated, though it may reach one, so a level may be missing, and the formation energy too high. This In has three valence electrons fewer than the Mo that it replaces, so the defect could take electrons as far as a charge of −3, and may well have further acceptor levels. This In has no valence electron left to give once the defect's charge is −1, so at +1 the further holes are on the host's atoms. Only the nearest neighbours are listed, so longer bonds may be left out. In such a compound of Mo, HSE06's gap may be too wide as well as too narrow, and the levels' depths err with it. The edges' error also passes into the formation energies of charged states, and of those with a shallow or localised carrier."]}, "run_times": {"this_property": ["Our DFT code, r²SCAN single point (13 atoms, 80 k-points): 7 s on 4 vCPUs (Intel Xeon).", "Our DFT code, HSE06 single point with band energies (13 atoms, 80 k-points, bands at 2 k-points): 38 s on 16 vCPUs (Intel Xeon).", "Our DFT code, r²SCAN single point with band energies (13 atoms, 150 k-points, bands at 4 k-points): 11 s on 4 vCPUs (Intel Xeon).", "Our DFT code, r²SCAN DFPT Γ-point phonons, permittivity and Born charges with their ground state (13 atoms, 150 k-points, further k-points of its own for the field's response): 49 s on 16 vCPUs (Intel Xeon).", "pydefect, finite-size charge corrections, 19 runs: 2 to 3 s each on 4 vCPUs, summing to 48 s.", "Our DFT code, r²SCAN single point, 4 runs (78 atoms, 1 k-point): from 20 s (charged cell) to 45 s (spin-polarised) on 4 vCPUs (Intel Xeon), summing to 1.9 min.", "Its runs, timed or not, include those on the perfect crystal, and any on an element, but not those behind its hull of competing phases."]}}